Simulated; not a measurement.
{"formula": "Er2S3", "space_group": "P2_1/m", "property": "the band gap in LAK, TASK, mTASK or HLE17, semilocal stand-ins for a hybrid", "method": {"name": "a meta-GGA made for gaps, starting from the crystal as relaxed in r²SCAN", "program": "VASP 6.6.1", "settings": {"functional": "LAK"}, "run_in": "LAK", "in_general": "Each meta-GGA is self-consistent on the ground state's structure and magnetic order, without spin–orbit coupling. Against measured gaps, our mean signed errors for s–p semiconductors and for insulators over 4.5 eV were: TASK +0.1 and −0.5 eV, mTASK +0.4 and +0.5, LAK −0.2 and −2.4, HLE17 −0.3 and −1.7, and r²SCAN −0.6 and −2.5. All were low for oxides with empty d shells, and TASK averaged −0.7 in oxides and fluorides. VASP gives the levels, and our own scripts find the band edges. Any check in GPAW calls Libxc through a wrapper of our own for LAK and HLE17, and makes some of its PAW files afresh.", "caveats": ["Our PAW files hold the 4f electrons of Er in the core, as those of a trivalent ion, so its 4f moments and levels are left out unless a method treats that shell by name."]}, "values": {"band_gap_in_LAK_in_eV": 2.09, "excess_of_the_least_direct_gap_over_the_band_gap_in_LAK_in_eV": 0}, "structure": {"cell": {"a": 10.077, "b": 3.975, "c": 17.489, "beta": 98.64}, "sites": [["Er", "2e", 0.0131, 0.25, 0.1006], ["Er", "2e", 0.3112, 0.25, 0.4797], ["Er", "2e", 0.3124, 0.25, 0.7793], ["Er", "2e", 0.3758, 0.25, 0.0701], ["Er", "2e", 0.6699, 0.25, 0.7183], ["Er", "2e", 0.9515, 0.25, 0.3852], ["S", "2e", 0.1328, 0.25, 0.969], ["S", "2e", 0.1815, 0.25, 0.3187], ["S", "2e", 0.2309, 0.25, 0.6273], ["S", "2e", 0.4477, 0.25, 0.9247], ["S", "2e", 0.4928, 0.25, 0.2322], ["S", "2e", 0.5485, 0.25, 0.5759], ["S", "2e", 0.7898, 0.25, 0.8681], ["S", "2e", 0.8624, 0.25, 0.2174], ["S", "2e", 0.8844, 0.25, 0.5323]], "relaxed_in": "r²SCAN", "starting_structure": "a measured one from the Crystallography Open Database"}, "notes_on_the_results": {"notes": ["Band gap in LAK, by VASP, on the structure that r²SCAN gave: 2.09 eV, direct, at Γ.", "Band gap in r²SCAN itself, by our DFT code in the ground state: 1.81 eV, direct, at Γ."]}, "run_times": {"this_calculation": ["VASP, LAK ground state and band-edge search (30 atoms, 16 k-points): 18 min on 16 vCPUs (AMD EPYC)."]}}